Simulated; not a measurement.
{"material": "amorphous SiO₂/largely crystalline HfO₂ with an oxide layer of 50% Ac and 50% Tl, at 3.6×10¹⁴ cations/cm²", "family": "thinner and thicker dipole layers between amorphous silica and largely crystalline hafnia", "design": {"dopant": "Ac", "codopant": "Tl", "share": 50, "cations": 4}, "added_cations_1e14_per_cm2": {"Ac": 1.81, "Tl": 1.81}, "method": "Learned potentials made this structure. NEP89 quenched the two films, and PET-MAD relaxed them, and then, with every mass set to 25 u, melted the middle of the stack at 5000 K, held it at 3200 K for 4.5 ps, cooled it to 1400 K in 9 ps and then to 100 K, and relaxed it. r²SCAN at 500 eV (PAW, Γ point, dipole correction) then relaxed it for up to 12 steps, towards 0.12 eV/Å. Atoms tagged 0 stayed where the potentials put them, and those tagged 2 moved as one body. The undoped stacks' and crystalline oxides' values were calculated beforehand in the DFT code, with the same PAW files. A threshold shift is the vacuum step of a blank, which is the same stack with a layer of HfO₂, less this stack's. The blank's layer has as many cations as this one. What HSE06 adds to the blank is taken from a blank with eight. No cell was tested for whether bonds still join the silica to the hafnia.", "check_against_measurements": "At this dose the method failed its check. With La, Al and Y, mean shifts from the blank were 0.165 V off, where predicting no shift gives 0.166, though the three came out in the measured order. From the stack with no layer, which wasn't the check's zero, they were 0.05 V off. The measured values were interpolated or scaled from other doses, and the other elements and quantities are unchecked at this one. No measured shift was compared for Ac. No measured shift was compared for Tl.", "limits": "There is no silicon channel, gate metal or fixed charge, and the layer was put at the interface by hand. The potentials have no explicit long-range electrostatics. PET-MAD's energies favour large dipoles more than r²SCAN's do, so it probably exaggerates differences between layers. The slab's free faces can set its gap. The melt's height is fixed by an assumed volume for each oxide, which the added thickness mostly repeats.", "note": "This is one small glass. Its step scatters from glass to glass by 0.6 to 1.2 V, depending on the layer, so only the mean of many is a prediction. A state's shares are as the DFT code divides it among the atoms, and another division would give other shares.", "zero_of_the_shifts": "The blank only adds HfO₂ to HfO₂, which should shift nothing, yet its vacuum step lies 0.21 ± 0.05 V from that of the stack with no layer, for an unknown cause. So the zero of these shifts is unsure by about that much, and those from the blank were mostly more negative than the measured ones.", "threshold_shift_of_all_cells_V": {"mean": -0.551, "standard_error": 0.073, "cells": 127, "mean_from_the_stack_with_no_layer": -0.332}, "r2SCAN": {"vacuum_step_hafnia_less_silica_eV": -0.533, "slab_gap_eV": 4.112, "highest_filled_state_shares": {"Si": 0.0, "O": 0.96, "Hf": 0.04, "Tl": 0.0, "Ac": 0.0}, "lowest_empty_state_shares": {"Si": 0.01, "O": 0.47, "Hf": 0.48, "Tl": 0.02, "Ac": 0.01}, "threshold_shift_V": -1.026, "largest_force_left_eV_per_angstrom": 0.068, "dopants": {"Ac": {"effective_coordination_number": 6.07, "oxygen_bond_angstrom": 2.555, "share_of_its_oxygens_on_Si": 0.27, "share_of_its_oxygens_on_Hf": 0.8}, "Tl": {"effective_coordination_number": 6.52, "oxygen_bond_angstrom": 2.943, "share_of_its_oxygens_on_Si": 0.79, "share_of_its_oxygens_on_Hf": 0.64}}, "Si_O_Si_bridges": 42, "oxygens_on_one_Si": 12, "O_O_bonds": 0}, "structure_from_the_learned_potentials": {"cell_angstrom": [10.5, 10.5, 28.0], "elements": "Si O Si O Si O Si Si O O O Si O Si O O O Si O O O O Si O Si O O O O Si O O O O O O Si Si Si Si Si O O O O O Si O O O O O O O O O Si O O O Si Si O O O Si O Si O O Si Si O O Hf Hf O O Hf O Hf O O O O Hf Hf O Hf O Hf O O Hf O O O O O Hf O Hf O O O O Hf O O O O Hf O O Hf O O Hf Hf O O Hf O Hf Hf O Hf O O O Hf O O O Hf O O O O O O Hf Hf O O O Tl O O Tl Ac Ac", "tags": "01010000111111011111110110011001001011101000011110000010000101001101001012122112212112211222111221112121111122121111221112221212122122122212122211111111", "positions_angstrom": [[3.743, 9.258, 7.29], [5.609, 2.132, 11.066], [0.996, 9.025, 6.449], [3.087, 1.97, 10.818], [5.669, 6.847, 7.456], [3.729, 0.395, 7.504], [1.188, 6.043, 6.129], [9.689, 3.949, 5.898], [7.485, 9.247, 12.437], [3.623, 6.929, 11.326], [9.417, 4.663, 11.883], [8.697, 1.412, 9.344], [1.325, 7.348, 10.088], [0.45, 4.451, 11.409], [6.398, 7.084, 8.881], [6.176, 6.867, 12.668], [2.946, 2.556, 13.528], [4.324, 8.699, 16.336], [0.465, 4.57, 9.82], [8.658, 0.403, 10.613], [5.32, 3.807, 13.305], [0.961, 3.025, 11.898], [3.985, 4.706, 6.251], [8.967, 0.665, 13.382], [2.214, 2.031, 12.219], [5.349, 4.508, 5.325], [6.988, 3.467, 7.159], [8.778, 2.895, 10.01], [1.653, 0.532, 12.613], [10.188, 5.199, 8.564], [9.614, 4.097, 7.525], [10.095, 9.33, 12.025], [8.946, 6.193, 8.848], [3.477, 3.138, 6.489], [1.253, 5.711, 12.103], [4.702, 2.614, 8.571], [6.03, 2.526, 12.608], [7.615, 7.587, 12.479], [4.383, 2.802, 10.196], [4.295, 1.884, 7.186], [8.194, 3.852, 11.172], [2.595, 9.152, 6.141], [4.532, 5.652, 7.501], [8.241, 4.316, 5.192], [0.747, 9.041, 8.059], [4.275, 4.331, 10.67], [2.059, 7.014, 11.496], [8.075, 7.354, 10.933], [8.643, 7.117, 13.601], [8.18, 1.117, 6.154], [0.695, 7.567, 5.782], [9.844, 1.242, 8.164], [0.072, 10.287, 5.96], [0.232, 5.026, 5.312], [1.668, 9.85, 10.397], [2.716, 5.594, 5.726], [6.854, 4.629, 6.007], [5.634, 1.477, 6.374], [7.288, 1.22, 8.565], [7.561, 3.036, 12.393], [9.772, 1.103, 6.512], [8.748, 10.251, 12.1], [5.046, 8.304, 6.954], [3.22, 8.6, 8.683], [7.193, 4.959, 10.467], [7.617, 6.394, 9.741], [6.85, 6.189, 6.517], [1.719, 8.69, 9.273], [0.929, 5.877, 7.74], [10.278, 2.436, 5.714], [1.159, 9.671, 11.924], [7.044, 1.832, 7.069], [4.35, 1.968, 16.157], [3.09, 3.143, 20.795], [0.341, 1.645, 17.667], [1.841, 6.635, 22.381], [5.944, 4.889, 22.805], [6.567, 2.499, 18.05], [3.46, 10.091, 18.678], [0.695, 4.886, 22.808], [1.842, 3.137, 22.381], [4.269, 1.354, 19.074], [8.339, 3.136, 20.795], [9.346, 1.632, 19.107], [1.765, 8.26, 12.559], [9.753, 8.385, 21.277], [7.091, 3.137, 22.382], [2.81, 8.914, 16.926], [0.582, 4.797, 17.341], [0.697, 8.386, 22.801], [4.504, 8.389, 21.277], [5.618, 10.139, 20.992], [3.495, 5.586, 13.781], [4.643, 3.106, 17.946], [7.129, 5.243, 18.411], [0.697, 1.388, 22.804], [8.338, 6.64, 20.795], [9.732, 4.948, 19.132], [1.428, 4.648, 15.486], [4.736, 5.525, 12.255], [3.138, 4.891, 22.753], [8.687, 6.648, 18.492], [0.367, 6.634, 20.992], [7.434, 0.307, 15.899], [4.398, 8.326, 19.196], [1.513, 0.011, 18.337], [0.662, 8.759, 17.459], [9.837, 8.265, 19.013], [0.369, 3.138, 20.991], [3.088, 10.136, 20.793], [0.096, 8.875, 15.461], [9.754, 4.885, 21.278], [1.116, 6.778, 17.402], [4.571, 4.852, 19.099], [5.516, 0.595, 15.361], [9.547, 3.332, 17.154], [8.388, 1.391, 22.753], [1.84, 10.136, 22.378], [9.42, 0.084, 15.272], [9.298, 6.118, 16.634], [4.602, 9.341, 14.872], [9.754, 1.388, 21.277], [5.946, 1.387, 22.807], [7.09, 6.638, 22.38], [8.231, 3.428, 18.671], [3.139, 8.387, 22.752], [5.418, 6.612, 18.509], [3.138, 1.389, 22.746], [5.09, 9.925, 17.236], [8.385, 4.888, 22.75], [4.504, 4.889, 21.278], [4.438, 4.457, 16.465], [8.389, 8.388, 22.753], [8.338, 10.139, 20.796], [3.292, 3.992, 14.915], [5.618, 3.138, 20.993], [3.089, 6.638, 20.795], [5.947, 8.39, 22.804], [9.595, 10.23, 17.326], [0.365, 10.136, 20.991], [4.915, 7.242, 16.667], [4.506, 1.387, 21.276], [7.092, 10.138, 22.382], [5.618, 6.64, 20.99], [7.069, 7.854, 18.414], [0.26, 1.387, 15.705], [7.004, 5.325, 15.337], [5.871, 1.21, 13.501], [1.653, 3.173, 17.884], [4.909, 9.631, 11.618], [7.462, 10.283, 18.45], [0.242, 6.698, 14.539]]}, "structure_after_r2SCAN": {"cell_angstrom": [10.5, 10.5, 28.0], "elements": "Si O Si O Si O Si Si O O O Si O Si O O O Si O O O O Si O Si O O O O Si O O O O O O Si Si Si Si Si O O O O O Si O O O O O O O O O Si O O O Si Si O O O Si O Si O O Si Si O O Hf Hf O O Hf O Hf O O O O Hf Hf O Hf O Hf O O Hf O O O O O Hf O Hf O O O O Hf O O O O Hf O O Hf O O Hf Hf O O Hf O Hf Hf O Hf O O O Hf O O O Hf O O O O O O Hf Hf O O O Tl O O Tl Ac Ac", "tags": "01010000111111011111110110011001001011101000011110000010000101001101001012122112212112211222111221112121111122121111221112221212122122122212122211111111", "positions_angstrom": [[3.743, 9.258, 7.29], [5.655, 2.242, 11.011], [0.996, 9.025, 6.449], [3.106, 2.038, 10.82], [5.669, 6.847, 7.456], [3.729, 0.395, 7.504], [1.188, 6.043, 6.129], [9.689, 3.949, 5.898], [7.568, 9.365, 12.434], [3.653, 6.981, 11.189], [9.451, 4.744, 11.825], [8.7, 1.455, 9.333], [1.294, 7.411, 10.089], [0.489, 4.506, 11.401], [6.398, 7.084, 8.881], [6.176, 7.049, 12.582], [3.025, 2.687, 13.505], [4.602, 9.011, 16.282], [0.5, 4.577, 9.802], [8.757, 0.448, 10.585], [5.415, 3.943, 13.206], [0.982, 3.083, 11.917], [3.985, 4.706, 6.251], [9.094, 0.841, 13.288], [2.264, 2.122, 12.234], [5.349, 4.508, 5.325], [6.988, 3.467, 7.159], [8.757, 2.963, 9.95], [1.726, 0.603, 12.617], [10.188, 5.199, 8.564], [9.614, 4.097, 7.525], [10.173, 9.388, 12.064], [8.946, 6.193, 8.848], [3.477, 3.138, 6.489], [1.302, 5.771, 12.069], [4.702, 2.614, 8.571], [6.089, 2.634, 12.536], [7.648, 7.707, 12.434], [4.39, 2.86, 10.18], [4.295, 1.884, 7.186], [8.228, 3.917, 11.145], [2.595, 9.152, 6.141], [4.532, 5.652, 7.501], [8.241, 4.316, 5.192], [0.747, 9.041, 8.059], [4.264, 4.399, 10.6], [2.106, 7.062, 11.449], [8.116, 7.461, 10.887], [8.636, 7.183, 13.565], [8.18, 1.117, 6.154], [0.695, 7.567, 5.782], [9.844, 1.242, 8.164], [0.072, 10.287, 5.96], [0.232, 5.026, 5.312], [1.672, 9.928, 10.363], [2.716, 5.594, 5.726], [6.854, 4.629, 6.007], [5.634, 1.477, 6.374], [7.288, 1.22, 8.565], [7.641, 3.074, 12.36], [9.772, 1.103, 6.512], [8.839, 10.341, 12.087], [5.046, 8.304, 6.954], [3.22, 8.6, 8.683], [7.193, 5.042, 10.51], [7.634, 6.453, 9.749], [6.85, 6.189, 6.517], [1.726, 8.737, 9.276], [0.929, 5.877, 7.74], [10.278, 2.436, 5.714], [1.232, 9.752, 11.91], [7.044, 1.832, 7.069], [4.598, 2.31, 16.092], [3.439, 3.593, 20.699], [0.606, 2.037, 17.535], [2.19, 7.085, 22.286], [6.294, 5.34, 22.709], [6.841, 3.016, 17.938], [3.755, 10.522, 18.591], [1.044, 5.336, 22.712], [2.191, 3.588, 22.285], [4.628, 1.752, 18.978], [8.689, 3.587, 20.7], [9.657, 2.064, 19.018], [1.869, 8.335, 12.507], [10.102, 8.835, 21.181], [7.441, 3.588, 22.286], [3.102, 9.256, 16.876], [0.879, 5.174, 17.272], [1.046, 8.836, 22.706], [4.853, 8.84, 21.181], [5.968, 10.589, 20.896], [3.587, 5.731, 13.648], [4.88, 3.541, 17.872], [7.468, 5.697, 18.427], [1.046, 1.838, 22.708], [8.688, 7.091, 20.699], [10.072, 5.379, 19.044], [1.564, 4.958, 15.375], [4.81, 5.627, 12.133], [3.487, 5.341, 22.658], [9.023, 7.09, 18.4], [0.716, 7.084, 20.896], [7.697, 0.772, 15.84], [4.746, 8.783, 19.119], [1.832, 0.448, 18.185], [0.97, 9.16, 17.32], [10.198, 8.691, 18.915], [0.718, 3.588, 20.895], [3.437, 10.587, 20.698], [0.315, 9.246, 15.353], [10.103, 5.336, 21.182], [1.359, 7.173, 17.23], [4.909, 5.288, 18.996], [5.765, 0.925, 15.354], [9.844, 3.742, 17.082], [8.738, 1.841, 22.657], [2.189, 10.586, 22.283], [9.67, 0.472, 15.193], [9.528, 6.474, 16.552], [4.877, 9.62, 14.806], [10.103, 1.838, 21.182], [6.295, 1.838, 22.711], [7.439, 7.089, 22.284], [8.529, 3.871, 18.592], [3.488, 8.838, 22.656], [5.777, 7.064, 18.497], [3.487, 1.84, 22.651], [5.365, 10.272, 17.139], [8.735, 5.339, 22.654], [4.853, 5.339, 21.182], [4.529, 4.792, 16.35], [8.738, 8.838, 22.658], [8.687, 10.589, 20.7], [3.386, 4.193, 14.854], [5.967, 3.588, 20.897], [3.438, 7.088, 20.699], [6.296, 8.841, 22.708], [9.901, 10.66, 17.232], [0.714, 10.587, 20.896], [5.225, 7.572, 16.633], [4.855, 1.838, 21.18], [7.441, 10.588, 22.287], [5.967, 7.09, 20.894], [7.416, 8.303, 18.297], [0.485, 1.814, 15.559], [7.161, 5.591, 15.299], [5.936, 1.321, 13.421], [1.979, 3.537, 17.758], [4.84, 9.658, 12.094], [7.753, 10.737, 18.394], [0.336, 6.994, 14.461]]}, "run_times": ["melt and quench of 2 cells with the learned potential PET-MAD, 64 runs (152 atoms): 2,760 to 8,044 s each on 4 vCPUs (AMD EPYC).", "r²SCAN relaxation, 127 runs (152 atoms): 263 to 1,882 s each on 16 vCPUs (AMD EPYC, Intel Xeon).", "HSE06 single point, 4 runs (152 atoms): 665 to 1,235 s each on 16 vCPUs (AMD EPYC, Intel Xeon)."]}